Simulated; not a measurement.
{"formula": "Sr3(Se2O5)(SeO3)Cl2", "space_group": "Pnma", "property": "orbital make-up of the electronic states", "method": {"name": "r²SCAN, with Löwdin's projections of the states", "program": "our DFT code", "known_error": "In our tests on 61 crystals, our DFT code and VASP agreed within 0.05 eV on a centre and 1 point on a share nine times in ten, but another choice of orbitals often changes a share by 10 to 60% of itself, and typically moves a centre by 0.1 eV, or by 0.3 for an early metal's d and 0.7 for a metal's p."}, "notes": ["Our DFT code projects the states on free atoms' orbitals, made orthogonal by Löwdin's method, and our own script averages over energy, so counts and shares are approximate.", "A shell's centre is the mean energy of the middle 80% of its filled states, over all its element's atoms, and its marks are the means around their 10% and 90% points. Its count includes its share of the bonds, so a formally empty shell has one too.", "What a shell has below the lowest energy that is counted, as in the 2s bands of N, O and F, is left out, so its count can be short.", "Energies are from the valence-band top, and states are counted down to −12 eV. A shell may have gaps between its marks, so its centre is a mean and needn't be a level. Weight in a distant band can pull a mark far out, and the centre too.", "The shares of the highest filled and the lowest empty state are means over any states that are degenerate with them. Those within 0.3 eV can differ, since a flatter band nearby can outweigh that state.", "The rest of the states lies in shells that aren't named, such as most elements' outer s, or in no orbital, as between the atoms. Most metals' empty p shells aren't projected on, so their neighbours' counts and shares take in part of that weight.", "The empty d shell of Sr is projected on for the shares, and not for the counts.", "The d shell of Sr is wide enough to take in part of the neighbours' states, so its weight in the filled states can be too high.", "These states are calculated without spin–orbit coupling, which would split Se 4p.", "The remaining notes are on the crystal's structure and ground state.", "The gap in r²SCAN is typically 20 to 30% too narrow, by our tests."], "values": {"filled_shells": {"Se 4p": {"electrons_per_atom": 2.1, "centre_eV": -4.79, "lower_mark_eV": -7.4, "upper_mark_eV": -1.6}, "Cl 3p": {"electrons_per_atom": 5.8, "centre_eV": -1.07, "lower_mark_eV": -2.2, "upper_mark_eV": -0.3}, "O 2p": {"electrons_per_atom": 5.0, "centre_eV": -2.51, "lower_mark_eV": -5.9, "upper_mark_eV": -0.7}}, "shares_within_0.3_eV_of_the_valence_band_top_percent": {"O 2p": 42, "Cl 3p": 41, "Se 4p": 8, "Sr 4d": 2, "the rest": 7}, "shares_within_0.3_eV_of_the_conduction_band_bottom_percent": {"Se 4p": 53, "O 2p": 30, "Sr 4d": 4, "Cl 3p": 1, "the rest": 12}, "shares_of_the_highest_filled_state_percent": {"O 2p": 49, "Cl 3p": 29, "Se 4p": 11, "Sr 4d": 2, "the rest": 10}, "shares_of_the_lowest_empty_state_percent": {"Se 4p": 52, "O 2p": 28, "Sr 4d": 6, "Cl 3p": 1, "the rest": 13}}, "structure": {"cell": {"a": 11.61, "b": 5.533, "c": 17.444}, "sites": [["Sr", "4c", 0.0392, 0.25, 0.1991], ["Sr", "4c", 0.3673, 0.25, 0.5132], ["Sr", "4c", 0.3702, 0.25, 0.0762], ["Se", "4c", 0.128, 0.25, 0.8968], ["Se", "4c", 0.2567, 0.25, 0.6934], ["Se", "4c", 0.4458, 0.25, 0.8347], ["Cl", "4c", 0.103, 0.25, 0.5002], ["Cl", "4c", 0.2553, 0.25, 0.3052], ["O", "4c", 0.2007, 0.25, 0.9813], ["O", "4c", 0.4038, 0.25, 0.7332], ["O", "8d", 0.0312, 0.0109, 0.676], ["O", "8d", 0.0346, 0.0157, 0.9122], ["O", "8d", 0.216, 0.5178, 0.1343]], "relaxed_in": "r²SCAN", "starting_structure": "a calculated one from the Materials Project"}, "ground_state": {"method": "r²SCAN", "program": "our DFT code", "energy_above_hull_meV_per_atom": 0, "magnetic_order": "none"}, "run_times": {"this_property": ["Our DFT code, r²SCAN single point with density of states, 2 runs (64 atoms, 45 k-points, 200-point k-mesh for the density of states): 4.8 to 7.1 min each on 16 vCPUs (Intel Xeon).", "Of these, the runs added for the analysis of the shells (methods run: r²SCAN) used 1.9 vCPU-hours.", "Of these, the runs added for the analysis of the band edges (methods run: r²SCAN) used 77 vCPU-minutes.", "A calculation may also rest on runs that weren't added for it."]}}